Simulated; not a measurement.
{"material": "amorphous SiO₂/largely crystalline HfO₂ with an oxide layer of 75% Pr and 25% Ba", "family": "dipole layers between amorphous silica and largely crystalline hafnia", "design": {"dopant": "Ba", "codopant": "Pr", "share": 75}, "added_cations_1e14_per_cm2": {"Ba": 1.81, "Pr": 5.44}, "method": "Learned potentials made this structure. NEP89 quenched the two films, and PET-MAD relaxed them, and then, with every mass set to 25 u, melted the middle of the stack at 5000 K, held it at 3200 K for 4.5 ps, cooled it to 1400 K in 9 ps and then to 100 K, and relaxed it. r²SCAN in our DFT code at 500 eV (PAW, Γ point, dipole correction) then relaxed it for up to 12 steps, towards 0.12 eV/Å. Atoms tagged 0 stayed where the potentials put them, and those tagged 2 moved as one body. The undoped stacks' and crystalline oxides' values were calculated beforehand in our DFT code, with the same PAW files. A threshold shift is the vacuum step of a blank, which is the same stack with a layer of HfO₂, less this stack's. The learned potential is poor for open 4f shells, so it melted La in place of Pr, and only the DFT relaxation tells the two apart. There Pr is trivalent, with its 4f electrons held in the core, so their levels are left out of the gap.", "check_against_measurements": "This method missed its check: for six elements, differences between mean shifts were 0.32 V off, where 0.25 was allowed and predicting no change gives 0.44. That supports a large change's direction, and not its size. The other quantities are unchecked. No measured shift was compared for Ba. No measured shift was compared for Pr.", "limits": "There is no silicon channel, gate metal or fixed charge, and the layer was put at the interface by hand. The potentials have no explicit long-range electrostatics. PET-MAD's energies favour large dipoles more than r²SCAN's do, so it probably exaggerates differences between layers. The slab's free faces can set its gap. The melt's height is fixed by an assumed volume for each oxide, which the added thickness mostly repeats.", "note": "This is one small glass. Its step scatters from glass to glass by 0.6 to 1.2 V, depending on the layer, so only the mean of many is a prediction. A state's shares are as our DFT code divides it among the atoms, and another division would give other shares.", "caution": "Some of these results are doubtful; see the notes after them.", "zero_of_the_shifts": "The blank only adds HfO₂ to HfO₂, which should shift nothing, yet its vacuum step lies 0.26 ± 0.05 V from that of the stack with no layer, for an unknown cause. So the zero of these shifts is unsure by about that much, and those from the blank were mostly more negative than the measured ones.", "threshold_shift_of_all_cells_V": {"mean": -0.905, "standard_error": 0.081, "cells": 128, "mean_from_the_stack_with_no_layer": -0.641}, "r2SCAN": {"vacuum_step_hafnia_less_silica_eV": -0.996, "slab_gap_eV": 4.535, "highest_filled_state_shares": {"Si": 0.0, "O": 0.95, "Hf": 0.05, "Pr": 0.0, "Ba": 0.0}, "lowest_empty_state_shares": {"Si": 0.01, "O": 0.38, "Hf": 0.26, "Pr": 0.3, "Ba": 0.05}, "threshold_shift_V": -0.979, "largest_force_left_eV_per_angstrom": 0.379, "dopants": {"Ba": {"effective_coordination_number": 6.13, "oxygen_bond_angstrom": 2.679, "share_of_its_oxygens_on_Si": 1.0, "share_of_its_oxygens_on_Hf": 0.09}, "Pr": {"effective_coordination_number": 5.57, "oxygen_bond_angstrom": 2.4, "share_of_its_oxygens_on_Si": 0.59, "share_of_its_oxygens_on_Hf": 0.59}}, "Si_O_Si_bridges": 36, "oxygens_on_one_Si": 24, "O_O_bonds": 0}, "structure_from_the_learned_potentials": {"cell_angstrom": [10.5, 10.5, 30.0], "elements": "Si Si O O O Si O Si Si O O Si O O Si O O O O O O Si O O Si Si Si Si O O O Si O O O O Si O Si O O O O O Si O O O Si O O Si O Si O O Si O O O Si O Si O O O O O Si O Si O O O O Hf O Hf O Hf O O Hf O Hf Hf O O Hf O O O Hf O Hf O Hf O O O Hf O Hf O Hf Hf O Hf O O O O O O O O O O O O Hf O O O O Hf Hf O O Hf O O O Hf Hf Hf O Hf O O Hf O O O O O Pr O O O O Pr Pr O O Pr O Ba Pr O Pr O Ba", "tags": "0110110001000111101101101011110110011101111111001001001110100000110001002121111122221222211212122111112211122121112121212212121212222122211122111111111111111111111", "positions_angstrom": [[5.265, 9.789, 6.497], [7.542, 5.743, 9.568], [10.17, 7.843, 12.596], [4.364, 3.748, 6.902], [8.663, 5.333, 10.698], [2.848, 7.836, 16.097], [2.082, 4.79, 7.553], [4.171, 7.804, 8.511], [0.012, 1.104, 7.224], [3.43, 9.363, 12.202], [4.382, 6.175, 8.23], [0.307, 8.926, 6.233], [2.952, 1.602, 7.707], [0.239, 2.02, 18.526], [7.045, 8.897, 16.476], [7.13, 8.13, 19.515], [6.153, 4.913, 12.955], [5.263, 8.869, 7.875], [10.423, 3.706, 11.671], [1.006, 0.511, 16.415], [6.665, 4.502, 9.023], [4.563, 8.323, 11.689], [1.805, 2.933, 9.454], [0.81, 10.486, 6.336], [3.31, 5.009, 15.573], [8.231, 9.89, 6.47], [0.151, 7.782, 11.082], [5.401, 5.533, 11.683], [1.975, 4.744, 16.434], [1.317, 0.517, 12.438], [0.596, 0.721, 8.722], [8.959, 3.658, 15.266], [1.254, 7.739, 15.808], [3.448, 6.298, 5.861], [4.139, 8.991, 5.571], [5.983, 8.871, 12.407], [2.165, 10.081, 11.436], [6.913, 2.645, 10.935], [2.056, 1.378, 9.04], [1.325, 8.854, 10.778], [9.396, 8.139, 10.063], [3.23, 4.289, 14.114], [6.468, 6.405, 10.664], [8.292, 10.325, 12.851], [10.238, 4.875, 10.59], [4.8, 4.279, 10.799], [1.498, 8.148, 5.442], [10.365, 4.466, 9.029], [0.099, 0.578, 17.721], [6.758, 9.815, 5.811], [2.825, 8.132, 7.652], [5.915, 3.385, 9.94], [8.307, 6.558, 8.322], [2.994, 7.885, 6.045], [4.297, 8.206, 10.073], [2.75, 0.528, 10.22], [6.786, 10.012, 13.363], [8.932, 0.849, 6.861], [0.274, 7.448, 18.729], [9.318, 9.075, 5.543], [3.603, 5.219, 7.122], [0.397, 2.699, 7.114], [4.455, 2.186, 7.509], [5.073, 0.924, 6.672], [3.402, 9.306, 15.733], [0.631, 6.23, 10.788], [5.297, 2.321, 8.908], [10.45, 8.149, 7.651], [1.056, 3.74, 8.222], [4.425, 6.761, 12.154], [9.045, 8.014, 8.48], [8.076, 9.159, 7.903], [2.024, 5.737, 24.499], [9.07, 0.073, 17.858], [9.019, 5.737, 24.495], [7.302, 6.094, 20.321], [3.138, 7.568, 17.7], [3.849, 5.738, 20.408], [7.543, 3.069, 14.741], [3.189, 0.71, 16.347], [9.012, 2.928, 24.555], [2.018, 0.487, 24.505], [0.27, 1.779, 24.133], [0.274, 0.525, 22.549], [8.943, 3.513, 18.922], [9.026, 9.616, 23.035], [9.024, 0.488, 24.506], [0.27, 3.251, 22.746], [3.771, 7.027, 24.131], [0.73, 10.03, 18.861], [5.689, 6.205, 18.825], [5.521, 8.177, 24.558], [5.251, 8.284, 18.568], [5.517, 0.486, 24.491], [9.078, 8.595, 19.026], [7.279, 0.52, 22.548], [2.022, 4.364, 23.027], [2.036, 4.493, 20.887], [4.088, 7.716, 20.101], [5.009, 1.866, 19.745], [4.926, 2.909, 18.024], [5.415, 9.954, 20.884], [9.017, 4.362, 23.029], [7.257, 5.773, 22.549], [0.174, 5.973, 20.452], [3.731, 0.502, 20.429], [9.237, 3.553, 16.856], [5.514, 4.367, 23.031], [2.024, 2.929, 24.556], [8.907, 4.613, 20.818], [2.021, 8.179, 24.557], [8.896, 5.312, 15.101], [2.017, 9.771, 20.939], [5.034, 1.623, 16.476], [7.276, 8.497, 22.746], [6.971, 3.127, 18.431], [5.516, 5.735, 24.509], [9.098, 7.196, 20.626], [3.759, 0.518, 22.544], [1.915, 6.925, 20.596], [5.522, 9.608, 23.028], [5.514, 2.927, 24.556], [8.457, 8.137, 16.911], [3.772, 8.494, 22.738], [2.959, 2.09, 17.882], [3.766, 1.778, 24.125], [1.928, 3.329, 19.134], [3.768, 3.241, 22.73], [5.615, 4.911, 20.97], [7.27, 7.026, 24.133], [0.274, 8.497, 22.736], [0.276, 5.774, 22.544], [7.264, 3.247, 22.736], [0.213, 0.805, 20.517], [0.274, 7.031, 24.127], [2.023, 9.615, 23.029], [3.776, 5.77, 22.547], [2.16, 8.439, 19.334], [2.015, 1.831, 20.489], [0.322, 4.614, 18.886], [7.267, 1.781, 24.127], [9.026, 8.177, 24.558], [3.665, 4.351, 18.897], [9.199, 9.855, 20.683], [9.072, 2.01, 20.356], [6.452, 9.855, 17.653], [7.127, 0.715, 19.965], [3.659, 9.885, 18.713], [3.601, 6.599, 15.338], [3.02, 1.601, 14.641], [7.074, 9.317, 14.876], [5.184, 2.799, 14.334], [0.077, 5.98, 16.777], [5.915, 7.693, 16.607], [4.704, 4.366, 16.308], [6.778, 5.574, 16.846], [8.295, 5.533, 18.565], [0.03, 9.644, 14.355], [1.587, 2.815, 13.229], [10.064, 2.878, 14.35], [8.318, 2.184, 12.531], [6.042, 0.918, 13.359], [7.967, 6.808, 13.07]]}, "structure_after_r2SCAN": {"cell_angstrom": [10.5, 10.5, 30.0], "elements": "Si Si O O O Si O Si Si O O Si O O Si O O O O O O Si O O Si Si Si Si O O O Si O O O O Si O Si O O O O O Si O O O Si O O Si O Si O O Si O O O Si O Si O O O O O Si O Si O O O O Hf O Hf O Hf O O Hf O Hf Hf O O Hf O O O Hf O Hf O Hf O O O Hf O Hf O Hf Hf O Hf O O O O O O O O O O O O Hf O O O O Hf Hf O O Hf O O O Hf Hf Hf O Hf O O Hf O O O O O Pr O O O O Pr Pr O O Pr O Ba Pr O Pr O Ba", "tags": "0110110001000111101101101011110110011101111111001001001110100000110001002121111122221222211212122111112211122121112121212212121212222122211122111111111111111111111", "positions_angstrom": [[5.265, 9.789, 6.497], [7.519, 5.754, 9.559], [10.26, 7.804, 12.536], [4.364, 3.748, 6.902], [8.658, 5.386, 10.682], [2.739, 7.784, 15.721], [2.082, 4.79, 7.553], [4.171, 7.804, 8.511], [0.012, 1.104, 7.224], [3.268, 9.348, 12.201], [4.382, 6.175, 8.23], [0.307, 8.926, 6.233], [2.952, 1.602, 7.707], [0.089, 1.994, 18.005], [7.012, 9.117, 16.303], [6.922, 7.993, 19.319], [6.05, 5.12, 13.002], [5.263, 8.869, 7.875], [10.422, 3.693, 11.585], [1.194, 0.643, 15.954], [6.665, 4.502, 9.023], [4.396, 8.321, 11.661], [1.811, 2.932, 9.445], [0.81, 10.486, 6.336], [3.261, 4.975, 15.199], [8.231, 9.89, 6.47], [0.183, 7.773, 11.016], [5.318, 5.581, 11.66], [1.871, 4.678, 15.965], [1.109, 0.525, 12.292], [0.596, 0.721, 8.722], [8.842, 3.648, 14.882], [1.175, 7.602, 15.331], [3.448, 6.298, 5.861], [4.139, 8.991, 5.571], [5.82, 8.821, 12.36], [2.058, 10.092, 11.38], [6.962, 2.705, 10.922], [2.056, 1.378, 9.04], [1.299, 8.872, 10.62], [9.37, 8.139, 10.062], [3.243, 4.292, 13.729], [6.41, 6.42, 10.622], [8.208, 10.081, 12.595], [10.227, 4.901, 10.569], [4.808, 4.251, 10.825], [1.498, 8.148, 5.442], [10.365, 4.466, 9.029], [0.073, 0.605, 17.102], [6.758, 9.815, 5.811], [2.825, 8.132, 7.652], [5.928, 3.387, 9.943], [8.307, 6.558, 8.322], [2.994, 7.885, 6.045], [4.225, 8.275, 10.041], [2.749, 0.547, 10.225], [6.69, 10.011, 13.154], [8.932, 0.849, 6.861], [0.032, 7.454, 18.284], [9.318, 9.075, 5.543], [3.603, 5.219, 7.122], [0.397, 2.699, 7.114], [4.455, 2.186, 7.509], [5.073, 0.924, 6.672], [3.279, 9.244, 15.327], [0.662, 6.233, 10.696], [5.297, 2.321, 8.908], [10.45, 8.149, 7.651], [1.056, 3.74, 8.222], [4.232, 6.743, 12.015], [9.045, 8.014, 8.48], [8.076, 9.159, 7.903], [1.816, 5.729, 24.013], [9.185, -0.007, 16.646], [8.812, 5.729, 24.01], [7.088, 5.996, 19.87], [2.858, 7.536, 17.335], [3.634, 5.748, 19.919], [7.533, 2.96, 14.252], [3.271, 0.652, 15.934], [8.805, 2.92, 24.069], [1.811, 0.478, 24.019], [0.063, 1.77, 23.647], [0.067, 0.517, 22.064], [8.78, 3.51, 18.444], [8.818, 9.608, 22.55], [8.817, 0.48, 24.021], [0.062, 3.243, 22.261], [3.564, 7.019, 23.646], [0.524, 10.058, 18.339], [5.404, 6.279, 18.432], [5.313, 8.169, 24.073], [5.125, 8.477, 18.498], [5.309, 0.478, 24.006], [8.783, 8.533, 18.67], [7.072, 0.512, 22.063], [1.815, 4.356, 22.542], [1.84, 4.489, 20.385], [3.805, 7.741, 19.737], [4.793, 1.964, 19.442], [4.833, 2.931, 17.64], [5.197, 9.888, 20.318], [8.809, 4.354, 22.544], [7.05, 5.765, 22.064], [-0.007, 5.952, 19.973], [3.507, 0.56, 19.941], [9.086, 3.531, 16.459], [5.307, 4.359, 22.546], [1.816, 2.921, 24.07], [8.729, 4.607, 20.35], [1.814, 8.171, 24.072], [8.776, 5.298, 14.728], [1.8, 9.805, 20.454], [5.096, 1.6, 16.171], [7.068, 8.489, 22.261], [6.853, 2.97, 18.181], [5.309, 5.727, 24.024], [8.917, 7.16, 20.192], [3.552, 0.51, 22.058], [1.683, 6.941, 20.162], [5.314, 9.6, 22.542], [5.306, 2.919, 24.07], [8.195, 7.984, 16.567], [3.565, 8.485, 22.253], [2.924, 2.066, 17.473], [3.559, 1.77, 23.64], [1.775, 3.335, 18.609], [3.561, 3.233, 22.245], [5.387, 4.85, 20.488], [7.063, 7.018, 23.648], [0.067, 8.489, 22.251], [0.068, 5.766, 22.059], [7.056, 3.239, 22.251], [0.068, 0.8, 19.995], [0.067, 7.023, 23.642], [1.815, 9.607, 22.544], [3.568, 5.762, 22.062], [1.906, 8.434, 18.868], [1.83, 1.859, 20.0], [0.162, 4.632, 18.387], [7.059, 1.772, 23.642], [8.819, 8.169, 24.073], [3.484, 4.377, 18.408], [8.971, 9.902, 20.15], [9.004, 2.053, 19.905], [6.839, 9.965, 17.704], [6.936, 0.961, 19.718], [3.498, 9.93, 18.235], [3.651, 6.563, 15.09], [3.212, 1.554, 14.221], [6.949, 9.54, 14.732], [5.227, 2.841, 13.942], [-0.074, 5.95, 16.357], [5.663, 8.167, 16.482], [4.66, 4.336, 15.939], [6.422, 5.976, 16.402], [8.002, 5.491, 18.068], [-0.15, 9.614, 14.272], [1.548, 2.781, 13.133], [10.013, 2.817, 14.107], [8.479, 1.928, 12.292], [6.066, 0.941, 12.979], [7.959, 6.968, 12.839]]}, "notes_on_the_results": {"known_limit": "Where our DFT code holds a lanthanide's 4f shell in the core, it uses pslibrary's PAW files with an added f projector. That projector was set by agreement with VASP, so a repeat in VASP isn't wholly independent. "}, "run_times": ["melt and quench of 2 cells with the learned potential PET-MAD, 64 runs (163 atoms): 4,009 to 5,451 s each on 4 vCPUs (AMD EPYC).", "r²SCAN relaxation in our DFT code, 128 runs (163 atoms): 138 to 1,197 s each on 16 vCPUs (AMD EPYC, Intel Xeon).", "HSE06 single point in our DFT code, 4 runs (163 atoms): 580 to 788 s each on 16 vCPUs (AMD EPYC)."]}